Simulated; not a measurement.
{"material": "WSeS on phosphorene", "family": "stacked monolayers of unlike semiconductors", "design": {"first": "phosphorene", "second": "WSeS"}, "what": "The band offsets of one monolayer on another. The barrier for an electron is the second sheet's conduction edge less the first's, and for a hole the first's valence edge less the second's. Where a sheet's two faces are of different elements, the one named last faces the other sheet. A polar sheet's free structure may be given either way up. No sheet's stability was tested. Structures are Cartesian, in Å.", "method": "Each free sheet is relaxed in r²SCAN+rVV10 within its structure type, after a rough relaxation in PBEsol. Its band edges against the vacuum are HSE06's, with r²SCAN's shift by spin–orbit coupling. A slightly strained common cell, relaxed in r²SCAN+rVV10, adds the dipole that joining makes. It stands for a twisted or incommensurate stack, on which the spacing and binding depend. The sheets' mixing of states and screening of each other are left out, as are excitons, and an alloy is one ordered cell. All is in VASP, without spin polarisation.", "check_against_measurements": {"summary": "No barrier for electrons was scored against a measurement in this family. Five between dichalcogenides of Mo, W or Pt were missed by 0.07 eV on average (Baranowski 2017, Li 2021, Catanzaro 2023, Zhao 2024, Zhang 2025). The one that was found for another sheet, from MoS₂ into BN, is converted from two measurements for holes that disagree (Xing 2020, Huberich 2026), and the calculation is 1.3 eV under their mean. The barrier for holes failed its check, mostly through doubtful measurements that it missed by up to 2.8 eV, as from WSe₂ into SnS₂ (Zribi 2019). It was 0.4 to 0.5 eV too small into BN from three dichalcogenides (Ulstrup 2019, Sushko 2020, Magorrian 2022), and 0.4 too large from MoSe₂ into PbI₂ (Xiao 2020). From WS₂ into GaS it is 0.97 eV, against 0.58 for stoichiometric GaS and 0.92 for a sulphur-poor film (Lu 2021). The least change below is a guess from those misses. No binding energy was checked.", "properties": {"barrier for electrons": {"bar": "unchecked", "least_change_taken_as_resolved": "0.6 eV"}}, "failed": {"barrier for holes": "an error in a change of 1.12 eV, against a bar of 0.35 and 1.07 for predicting no change, mostly through three doubtful measurements among nine"}}, "caution": "Some of these results are doubtful; see the notes after them.", "first": {"name": "phosphorene", "formula": "P", "structure_type": "puckered, like black phosphorus", "edges_against_the_facing_vacuum_eV": {"r2SCAN": {"valence": -5.189, "conduction": -4.121}, "HSE06": {"valence": -5.442, "conduction": -3.887}, "HSE06_with_spin_orbit_shift": {"valence": -5.441, "conduction": -3.887}}, "edges_in_this_cell's_zone": ["0.09 Å⁻¹ from Γ", "Γ"], "gap_eV": 1.554, "least_direct_gap_eV": 1.555, "vacuum_rise_from_far_to_facing_side_eV": 0.0, "before_relaxing": {"symbols": ["P", "P", "P", "P"], "cell": [[3.2956, 0.0, 0.0], [0.0, 4.5368, 0.0], [0.0, 0.0, 16.0972]], "positions": [[0.0, 0.362944, 9.0972], [1.6478, 1.905456, 9.0972], [1.6478, 2.631344, 7.0], [0.0, -0.362944, 7.0]]}, "relaxed": {"symbols": ["P", "P", "P", "P"], "cell": [[3.280529, 0.0, 0.0], [0.0, 4.582374, 0.0], [0.0, 0.0, 16.082284]], "positions": [[0.0, 0.414175, 9.082284], [1.640265, 1.877012, 9.082284], [1.640265, 2.705361, 7.0], [0.0, 4.168199, 7.0]]}}, "second": {"name": "WSeS", "formula": "WSeS", "structure_type": "trigonal prisms, like MoS₂", "edges_against_the_facing_vacuum_eV": {"r2SCAN": {"valence": -5.966, "conduction": -4.127}, "HSE06": {"valence": -6.168, "conduction": -3.981}, "HSE06_with_spin_orbit_shift": {"valence": -5.938, "conduction": -4.034}}, "edges_in_this_cell's_zone": ["K", "K"], "gap_eV": 1.904, "least_direct_gap_eV": 1.904, "vacuum_rise_from_far_to_facing_side_eV": 0.709, "before_relaxing": {"symbols": ["S", "W", "Se"], "cell": [[3.1702, 0.0, 0.0], [-1.5851, 2.745474, 0.0], [0.0, 0.0, 17.387262]], "positions": [[0.0, 1.830316, 7.0], [0.0, 0.0, 8.583144], [0.0, 1.830316, 10.387262]]}, "relaxed": {"symbols": ["S", "W", "Se"], "cell": [[3.237731, 0.0, 0.0], [-1.618866, 2.803957, 0.0], [0.0, 0.0, 17.230382]], "positions": [[-0.0, 1.869305, 7.0], [-0.0, 0.0, 8.529773], [-0.0, 1.869305, 10.230382]]}}, "alignment": "type II, with electrons in WSeS and holes in phosphorene, 1.38 eV apart", "barriers_from_first_into_second_eV": {"electron": -0.174, "hole": 0.524}, "stack": {"principal_strains": [[0.0067, -0.0034], [0.0034, -0.0066]], "spacing_A": 3.397, "rigid_binding_meV_per_A2": 18.59, "rise_of_second_sheet_by_the_dipole_eV": -0.027, "before_relaxing": {"symbols": ["P", "P", "P", "P", "P", "P", "P", "P", "P", "P", "P", "P", "P", "P", "P", "P", "P", "P", "P", "P", "P", "P", "P", "P", "S", "W", "Se", "S", "W", "Se", "S", "W", "Se", "S", "W", "Se", "S", "W", "Se", "S", "W", "Se", "S", "W", "Se", "S", "W", "Se", "S", "W", "Se", "S", "W", "Se"], "cell": [[5.621776, 0.0, 0.0], [0.093492, 16.097166, 0.0], [0.0, 0.0, 22.723666]], "positions": [[4.163099, 13.171816, 9.082284], [4.409802, 10.973932, 9.082284], [5.084479, 10.488956, 7.0], [1.598914, 10.973933, 7.0], [2.273592, 10.488955, 9.082284], [2.520295, 8.291071, 9.082284], [3.194972, 7.806095, 7.0], [5.331183, 8.291072, 7.0], [0.384085, 7.806094, 9.082284], [0.630788, 5.60821, 9.082284], [1.305464, 5.123234, 7.0], [3.441676, 5.608211, 7.0], [4.116353, 5.123233, 9.082284], [4.363056, 2.925349, 9.082284], [5.037733, 2.440373, 7.0], [1.552169, 2.92535, 7.0], [2.226846, 2.440372, 9.082284], [2.473549, 0.242488, 9.082284], [3.241717, 15.854678, 7.0], [5.284437, 0.242489, 7.0], [0.430831, 15.854678, 9.082284], [0.677533, 13.656793, 9.082284], [1.35221, 13.171817, 7.0], [3.488422, 13.656794, 7.0], [4.132644, 13.047733, 12.493284], [3.205031, 14.65745, 14.023057], [4.132644, 13.047733, 15.723666], [1.312407, 11.438016, 12.493284], [0.384793, 13.047733, 14.023057], [1.312407, 11.438016, 15.723666], [4.113946, 9.828299, 12.493284], [3.186332, 11.438016, 14.023057], [4.113946, 9.828299, 15.723666], [1.293708, 8.218583, 12.493284], [0.366095, 9.8283, 14.023057], [1.293708, 8.218583, 15.723666], [4.095247, 6.608866, 12.493284], [3.167634, 8.218583, 14.023057], [4.095247, 6.608866, 15.723666], [1.27501, 4.999149, 12.493284], [0.347397, 6.608866, 14.023057], [1.27501, 4.999149, 15.723666], [4.076549, 3.389433, 12.493284], [3.148936, 4.99915, 14.023057], [4.076549, 3.389433, 15.723666], [1.256312, 1.779716, 12.493284], [0.328698, 3.389433, 14.023057], [1.256312, 1.779716, 15.723666], [4.057851, 0.17, 12.493284], [3.130237, 1.779717, 14.023057], [4.057851, 0.17, 15.723666], [1.331105, 14.657449, 12.493284], [0.31, 0.17, 14.023057], [1.331105, 14.657449, 15.723666]]}, "relaxed": {"symbols": ["P", "P", "P", "P", "P", "P", "P", "P", "P", "P", "P", "P", "P", "P", "P", "P", "P", "P", "P", "P", "P", "P", "P", "P", "S", "W", "Se", "S", "W", "Se", "S", "W", "Se", "S", "W", "Se", "S", "W", "Se", "S", "W", "Se", "S", "W", "Se", "S", "W", "Se", "S", "W", "Se", "S", "W", "Se"], "cell": [[5.621776, 0.0, 0.0], [0.093492, 16.097166, 0.0], [0.0, 0.0, 22.726945]], "positions": [[4.152858, 13.17265, 9.082105], [4.416133, 10.982673, 9.094922], [5.082346, 10.485309, 7.009188], [1.601347, 10.979754, 7.010455], [2.27193, 10.482199, 9.09682], [2.526669, 8.292446, 9.099649], [3.191442, 7.799756, 7.012851], [5.333735, 8.297447, 7.009519], [0.374809, 7.804196, 9.095038], [0.631631, 5.615349, 9.089328], [1.301806, 5.117333, 7.005232], [3.442985, 5.611915, 7.011376], [4.110415, 5.115339, 9.097564], [4.374285, 2.923371, 9.088737], [5.035715, 2.434891, 7.004755], [1.555894, 2.930944, 7.008888], [2.226438, 2.440216, 9.096007], [2.475934, 0.24719, 9.099817], [3.238245, 15.85007, 7.010981], [5.286038, 0.246724, 7.01266], [0.424535, 15.850664, 9.101497], [0.679407, 13.656905, 9.097261], [1.349222, 13.166613, 7.009814], [3.490741, 13.662198, 7.0], [4.137707, 13.045379, 12.498505], [3.204166, 14.659873, 14.022652], [4.133858, 13.046357, 15.726113], [1.310946, 11.440587, 12.487314], [0.38558, 13.049002, 14.025053], [1.313289, 11.436617, 15.726149], [4.112328, 9.823491, 12.489107], [3.182781, 11.436642, 14.022111], [4.114733, 9.828469, 15.726103], [1.298491, 8.219132, 12.495026], [0.363351, 9.831529, 14.021185], [1.294092, 8.218067, 15.725323], [4.095138, 6.610468, 12.486462], [3.167695, 8.219459, 14.024808], [4.097286, 6.608435, 15.726945], [1.280001, 4.995989, 12.494102], [0.3452, 6.608997, 14.021801], [1.276073, 4.99803, 15.726423], [4.075012, 3.393106, 12.495273], [3.148883, 5.002413, 14.025024], [4.077111, 3.388042, 15.725909], [1.253942, 1.77543, 12.489071], [0.327012, 3.38937, 14.022621], [1.257271, 1.779534, 15.725978], [4.062509, 0.169319, 12.487881], [3.127335, 1.779994, 14.020887], [4.058518, 0.169642, 15.725801], [1.331397, 14.659529, 12.491529], [0.308644, 0.171445, 14.024346], [1.333008, 14.657231, 15.726876]]}}, "notes_on_the_results": {"warnings": ["One barrier is too near zero for this method to settle the type of alignment."]}, "run_times": ["r²SCAN+rVV10 relaxation of a free sheet in VASP, on 10×7 k-points (4 atoms): 327 s on 16 vCPUs (Intel Xeon).", "r²SCAN and HSE06 bands of a free sheet in VASP, on 14×10 k-points (4 atoms): 232 s on 16 vCPUs (AMD EPYC).", "r²SCAN bands of a free sheet with spin–orbit coupling in VASP, on 42×30 k-points (4 atoms): 852 s on 16 vCPUs (AMD EPYC).", "r²SCAN+rVV10 relaxation of a free sheet in VASP, on 10×10 k-points (3 atoms): 328 s on 16 vCPUs (Intel Xeon).", "r²SCAN and HSE06 bands of a free sheet in VASP, on 18×18 k-points (3 atoms): 591 s on 16 vCPUs (AMD EPYC).", "r²SCAN bands of a free sheet with spin–orbit coupling in VASP, on 36×36 k-points (3 atoms): 524 s on 16 vCPUs (AMD EPYC).", "r²SCAN+rVV10 search for the stack's spacing in VASP, on 4×2 k-points (54 atoms): 653 s on 16 vCPUs (Intel Xeon).", "r²SCAN+rVV10 relaxation of the stack in VASP, on 4×2 k-points (54 atoms): 1,711 s on 16 vCPUs (AMD EPYC).", "r²SCAN+rVV10 energy and dipole of the stack in VASP, on 4×2 k-points (54 atoms): 837 s on 16 vCPUs (AMD EPYC).", "r²SCAN+rVV10 energy and dipole of the stack's lower sheet in VASP, on 4×2 k-points (24 atoms): 160 s on 16 vCPUs (AMD EPYC).", "r²SCAN+rVV10 energy and dipole of the stack's upper sheet in VASP, on 4×2 k-points (30 atoms): 663 s on 16 vCPUs (AMD EPYC)."]}